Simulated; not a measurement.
{"formula": "LaInTe2", "space_group": "Amm2", "property": "second-order optical susceptibility", "method": {"name": "r²SCAN perturbation theory to third order, for the electrons at low frequency with the ions held, on the structure from r²SCAN+rVV10", "program": "The DFT code, with our own scripts for the figures over directions", "known_error": "The error of these figures isn't known, since our tests against measurement counted no such run."}, "notes": ["The response has local fields but no excitons, and keeps r²SCAN's own gap, which is about 0.7 eV on its k-mesh, though a mesh can miss the band edges.", "The values leave out spin–orbit coupling."], "caution": "Some of these results are doubtful; see the notes after them.", "values": {"powder_d_pm_per_V": null, "largest_d_with_pump_and_harmonic_polarised_alike_pm_per_V": null}, "structure": {"cell": {"a": 4.653, "b": 4.427, "c": 12.048}, "sites": [["La", "2a", 0, 0, 0], ["In", "2b", 0.5, 0, 0.1981], ["Te", "2a", 0, 0, 0.7104], ["Te", "2b", 0.5, 0, 0.4344]], "relaxed_in": "r²SCAN+rVV10", "starting_structure": "a calculated one from the Alexandria database"}, "ground_state": {"method": "r²SCAN+rVV10", "program": "dft", "energy_above_hull_meV_per_atom": 0, "magnetic_order": "none"}, "notes_on_the_results": {"notes": ["This run failed a check, so its figures are only in these notes, as calculated, and aren't given as values. In r²SCAN+rVV10 the least direct gap is only 0.51 eV, under our limit of 0.7 eV, below which a response of third order depends strongly on the gap, and may not be converged.", "d = χ⁽²⁾/2 in pm/V, with x, y and z along a, b and c: d₃₁ = +108, d₃₃ = −73.1, d₃₂ = +72.5, and symmetry gives the rest.", "Kurtz and Perry's root mean square over orientations, as for a powder, is 85.8 pm/V. With the pump and its harmonic polarised alike, d reaches 112 pm/V, at θ = 59° from z and φ = 0° from x.", "The electrons' refractive index at low frequency is 5.086 for light polarised along a, 4.363 along b and 3.637 along c. Miller's ratio, the powder's d over the cube of the mean susceptibility of 18.4, is 0.014 pm/V. The run bounds its own numerical error at 0.02 pm/V in an entry of d.", "A polar vibration, at 13 cm⁻¹, is too near zero to tell whether the crystal would distort.", "The remaining notes are on the crystal's structure and ground state.", "In r²SCAN+rVV10, a gap as narrow as this crystal's is often half the real one, or less."]}, "run_times": {"this_property": ["r²SCAN DFPT Raman tensors and χ⁽²⁾ with their ground state (4 atoms, 5×5×5 k-mesh, 4,352-point k-mesh for the density and further k-points of its own for the field's response): 34 min on 16 vCPUs (AMD EPYC)."]}}